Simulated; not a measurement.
{"formula": "Ba2GeN2", "space_group": "Cmce", "property": "relaxed structure and formation energy", "method": {"name": "r²SCAN", "program": "dft", "known_error": "On compounds other than oxides and halides in our tests, it missed measured formation enthalpies by 0.06 eV per atom and volumes by 1.6% on average. Its competing phases and elements may have used one too. Put on one zero, their energies agreed within 0.13 meV per atom in nine of ten, but about one magnetic run in fifty ended in another state."}, "notes": ["A learned potential took the relaxation's first steps, and DFT finished it. No distortion of lower symmetry was looked for, except any that an order of spins or orbitals brings, so the crystal may be unstable against one.", "The hull is built from a list of measured and predicted phases of these elements, in the same method. Most of those were relaxed by a learned potential and then loosely by DFT, which in a few left the potential's cell as it was.", "A label such as Ba1 counts that element's sites, in the structure's order.", "The formation energy is relative to bcc Ba, diamond Ge and N₂ molecules.", "Our list of phases has no other structure of this formula, so none was compared."], "caution": "Some of these results are doubtful; see the notes after them.", "structure": {"cell": {"a": 5.857, "b": 11.849, "c": 12.926}, "sites": [["Ba", "8f", 0, 0.0486, 0.1438], ["Ba", "8f", 0, 0.1453, 0.5628], ["Ge", "8f", 0, 0.2415, 0.3275], ["N", "8f", 0, 0.0876, 0.3596], ["N", "8f", 0, 0.164, 0.9416]], "relaxed_in": "r²SCAN", "before_relaxation": {"source": "a guess, made by putting other elements into another crystal's structure, and relaxing or resizing it with learned potentials", "space_group": "Cmce", "cell": {"a": 5.822, "b": 11.84, "c": 12.87}, "sites": [["Ba", "8f", 0, 0.0514, 0.1427], ["Ba", "8f", 0, 0.1441, 0.5668], ["Ge", "8f", 0, 0.2391, 0.3287], ["N", "8f", 0, 0.0858, 0.3619], ["N", "8f", 0, 0.1631, 0.9395]]}}, "values": {"formation_energy_eV_per_atom": -0.697, "energy_above_hull_meV_per_atom": 38, "cohesive_energy_eV_per_atom": 4.2, "band_gap_eV": 0.0, "states_at_fermi_level_per_eV_per_atom": 0.07, "unenhanced_sommerfeld_coefficient_mJ_per_K2_per_mol_of_atoms": 0.17, "density_g_per_cm3": 5.56, "volume_Å3_per_atom": 22.43, "magnetic_order": "none", "dimensions_of_bonding": 3, "is_polar": false, "nearest_neighbours_Å": {"Ge–N": 1.85, "Ba–N": 2.71}, "neighbours": {"Ba1": "5 N at 2.75 to 2.96 Å [distorted BaN₅ square pyramid]", "Ba2": "5 N (1 at 2.71, 1 at 2.75 and 3 at 2.94 Å)", "Ge": "2 N at 1.85 and 1.87 Å (114° apart)", "N1": "1 Ge at 1.87 Å and 5 Ba at 2.71 to 2.96 Å", "N2": "1 Ge at 1.85 Å and 5 Ba (2 at 2.75, 2 at 2.94 and 1 at 2.95 Å)"}, "shortest_distances_of_other_pairs_Å": {"Ba–Ge": 3.25, "Ge–Ge": 3.55, "Ba–Ba": 3.78}, "lowest_mixture_of_other_formulas": [{"formula": "Ba3Ge2N2", "space_group": "P2_1/m", "share_of_atoms": 0.7, "formation_energy_eV_per_atom": -0.759, "structure_is_from": "the Materials Project"}, {"formula": "BaN2", "space_group": "C2/c", "share_of_atoms": 0.3, "formation_energy_eV_per_atom": -0.68, "structure_is_from": "the Materials Project"}], "energy_above_that_mixture_meV_per_atom": 38}, "notes_on_the_results": {"notes": ["The states at the Fermi level are averaged over about 0.1 eV. Its bands overlap so little that this average may be what gives it most of them, so they and the Sommerfeld coefficient are only rough.", "Through its 5 N, each Ba shares edges with 7 Ba, and corners with 6 Ba (Ba–N–Ba 83 to 175°). That count leaves out Ge.", "The relaxed crystal is itself among the listed phases, one built by analogy with a form of Sr₂GeN₂.", "No moments survive from a start with parallel spins.", "It has no gap, as the valence and conduction bands overlap, by at least 0.11 eV.", "Its bands, in r²SCAN, touch or overlap only slightly, and that functional can close a real gap."]}, "run_times": {"relaxation_and_ground_state": ["The learned potential PET-MAD, first guess at the structure, which DFT may not use (20 atoms): 14 s on 4 vCPUs (Intel Xeon).", "r²SCAN single point, 2 runs (20 atoms): 23 s (80 k-points, light settings) and 52 s (24 k-points, spin-polarised) on 4 vCPUs (AMD EPYC).", "r²SCAN single point, 2 runs (20 atoms): 14 s (80 k-points, spin-polarised, light settings) and 15 s (240 k-points) on 16 vCPUs (AMD EPYC).", "r²SCAN relaxation (20 atoms, 120 k-points, 6 steps): 24 s on 16 vCPUs (AMD EPYC).", "r²SCAN single point with band energies, 3 runs (20 atoms, 147 k-points): from 15 s (bands at 22 k-points) to 25 s (bands at 142 k-points) on 16 vCPUs (AMD EPYC), summing to 57 s.", "Together these used 35 vCPU-minutes."]}}